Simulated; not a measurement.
{"formula": "La2GeI2", "space_group": "P-3m1", "property": "one free layer's structure and bands, and the energy to peel it off the crystal", "method": {"name": "r²SCAN+rVV10, with HSE06 for the gap that is marked so", "program": "dft", "known_error": "In our tests its exfoliation energies lay within the wide scatter of measurements for three crystals and 35% under the one measurement for a fourth, the gaps of 11 monolayers were on average a fifth narrower than tunnelling spectra give on a substrate (which itself narrows them), and the ionisation energies of three dichalcogenides were within 0.15 eV of the usual values on a substrate, so that with the narrow gaps their affinities came out 0.4 to 0.6 eV too large, while wide-gap BN's ionisation energy was 1.5 eV too small. Those tests were all without HSE06."}, "notes": ["The layer's other figures leave out spin–orbit coupling.", "The shortest contact between the crystal's layers is I–I.", "The layer was relaxed with about 14 Å of vacuum between its images, keeping its symmetry, and wasn't tested for distortions or unstable vibrations. Its cell is converged to about 0.3% by its stress, with any steps made between relaxations in fixed cells.", "The space group and the ground state are the bulk crystal's, as are the sizes of the errors in the later notes, though their warnings about the method hold for the layer too."], "caution": "Some of these results are doubtful; see the notes after them.", "structure": {"free_layer": {"layer_group_in_its_standard_setting": "p-3m1", "cell": {"a": 4.471, "b": 4.471, "gamma": 120.0}, "columns": ["element", "x", "y", "height_Å"], "atoms": [["La", 0.3333, 0.6667, -1.681], ["La", 0.6667, 0.3333, 1.681], ["Ge", 0.0, 0.0, 0.0], ["I", 0.6667, 0.3333, -3.744], ["I", 0.3333, 0.6667, 3.744]], "relaxed_in": "r²SCAN+rVV10"}, "bulk_crystal": {"cell": {"a": 4.471, "c": 10.877}, "sites": [["La", "2d", "1/3", "2/3", 0.1544], ["Ge", "1a", 0, 0, 0], ["I", "2d", "1/3", "2/3", 0.6564]], "relaxed_in": "r²SCAN+rVV10", "starting_structure": "a measured one from the Crystallography Open Database"}}, "values": {"exfoliation_energy_meV_per_Å2": 12.4, "exfoliation_energy_meV_per_atom": 43, "exfoliation_energy_from_a_better_stacking_meV_per_Å2": 12.8, "layer_band_gap_eV": 0.63, "layer_gap_is_direct": null, "layer_least_direct_gap_eV": 0.63, "layer_least_direct_gap_at": "M", "layer_band_gap_hse06_eV": 0.74, "layer_band_gap_with_spin_orbit_eV": 0.55, "layer_ionisation_energy_eV": 5.07, "layer_electron_affinity_eV": 4.45, "layer_magnetic_order": "none", "layer_thickness_between_outermost_nuclei_Å": 7.49, "layer_strain_when_freed_percent": 0.0, "layer_spacing_in_the_crystal_Å": 10.88, "shortest_contact_between_layers_Å": 4.27}, "ground_state": {"method": "r²SCAN+rVV10", "program": "dft", "energy_above_hull_meV_per_atom": 0, "magnetic_order": "none"}, "notes_on_the_results": {"notes": ["By an estimate from runs of rigid layers, the crystal would gain 0.4 meV/Å² by sliding its layers to another stacking.", "The layer's gap comes out indirect, with its valence top at Γ and its conduction bottom at M, but by under 0.1 eV, too little for the method to settle.", "In HSE06, by the DFT code, at the same positions and without spin–orbit coupling, the layer's gap is 0.74 eV, direct or nearly so. The crystal's gap in HSE06 is 0.65 eV.", "In the DFT code's r²SCAN+rVV10, the layer's gap is 0.55 eV with spin–orbit coupling and 0.63 eV without.", "The remaining notes are on the crystal's structure and ground state.", "At its size, the gap in r²SCAN+rVV10 is typically 20 to 40% too narrow, by our tests, and can be under half the real one."]}, "run_times": {"this_property": ["r²SCAN+rVV10 single point, 7 runs (5 atoms): from 7 s (49 k-points, cell with vacuum) to 22 s (196 k-points) on 4 vCPUs (AMD EPYC), summing to 85 s.", "r²SCAN+rVV10 relaxation in a fixed cell (5 atoms, 49 k-points, cell with vacuum, 3 steps): 11 s on 4 vCPUs (AMD EPYC).", "r²SCAN+rVV10 single point with band energies, 4 runs (5 atoms, 49 k-points, cell with vacuum): from 10 s (bands at 16 k-points) to 18 s (bands at 39 k-points) on 4 vCPUs (AMD EPYC), summing to 53 s.", "HSE06 single point with band energies (5 atoms, 36 k-points, bands at 2 k-points, cell with vacuum): 22 s on 16 vCPUs (AMD EPYC).", "HSE06 single point (5 atoms, 72 k-points): 11 s on 16 vCPUs (AMD EPYC).", "r²SCAN+rVV10+SOC single point with band energies (5 atoms, 36 k-points, bands at 8 k-points, cell with vacuum): 10 s on 16 vCPUs (AMD EPYC).", "Together these used 21 vCPU-minutes."]}}